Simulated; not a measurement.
{"formula": "EuFe2Si2", "space_group": "I4/mmm", "property": "electric field gradients and quadrupole couplings", "method": {"name": "r²SCAN", "program": "dft", "known_error": "In our tests on 74 crystals, none a known magnet or with a U, 83 quadrupole couplings lay typically 10% from the measured ones, but small ones can be far off, and in four salts with nearly degenerate d orbitals Fe's Mössbauer splittings were mostly 1.6 to 3 times too large."}, "notes": ["The gradients are for atoms at rest. Vzz is the tensor's principal value of largest size. A coupling is the size of eQVzz/h, for the isotope's tabulated quadrupole moment Q (Stone, IAEA, INDC(NDS)-0833, 2021).", "Spin–orbit coupling is left out, which can move the gradients at and beside Eu. In our tests it moved some heavy elements' by next to nothing, and Bi's in Bi₂Se₃ by over half.", "We haven't compared a gradient at Eu with measurement, so the known error doesn't cover it.", "The gradients are those of the magnetic state, whose order, uneven filling of the orbitals or slight distortion can give a site a gradient or an asymmetry that the structure's symmetry forbids. Where it makes a site's atoms differ, the largest is given. An NQR line leaves out the hyperfine field of that order, which would split it.", "The remaining notes are on the crystal's structure and ground state.", "r²SCAN puts Eu's filled 4f levels too high, which narrows the gap of a compound of divalent Eu or closes it, and its volume can be 5% too small. It also binds trivalent Eu too weakly, by about 0.6 eV for each Eu atom beyond its usual error, in our test against measurement. r²SCAN puts the magnetic metals Cr, Fe and Co too low in energy beside many of their compounds, so one that has been made can seem unstable, most of all where that element is among its competing phases.", "r²SCAN can give a metal moments that are too large, or that the real one lacks, and can choose the wrong order."], "caution": "Some of these results are doubtful; see the notes after them.", "structure": {"cell": {"a": 3.953, "c": 10.437}, "sites": [["Eu", "2a", 0, 0, 0], ["Fe", "4d", 0, 0.5, 0.25], ["Si", "4e", 0, 0, 0.3778]], "relaxed_in": "r²SCAN", "starting_structure": "a calculated one from the Materials Project"}, "values": {"sites": {"Eu": {"Vzz_1e21_V_per_m2": -5.94, "asymmetry": 0.05, "Vzz_axis": "at 72° to its shortest bond (to Si)", "isotope": "151Eu", "quadrupole_coupling_size_MHz": 130, "highest_NQR_line_MHz": 38.9}, "Fe": {"Vzz_1e21_V_per_m2": -1.45, "asymmetry": 0.12}, "Si": {"Vzz_1e21_V_per_m2": 2.47, "asymmetry": 0.04}}}, "ground_state": {"method": "r²SCAN", "program": "dft", "energy_above_hull_meV_per_atom": 32, "magnetic_order": "antiferromagnetic", "kind_of_order_is_decided_in_this_method": false}, "notes_on_the_results": {"notes": ["At Fe and Si, a coarser mesh of k-points may change the gradient by up to a quarter, or by 0.04 × 10²¹ V/m² where it is small.", "The remaining notes are on the crystal's structure and ground state.", "The magnetic order is undecided, since the lowest states are too close to rank with confidence.", "In its magnetic order, a distortion strains the crystal by up to 1.6% and shifts atoms by up to 0.09 Å, which is averaged out in the structure that is given."]}, "run_times": {"this_property": ["r²SCAN single point with electric field gradients, 2 runs (10 atoms, spin-polarised): 2.0 min (1,152 k-points) and 4.2 min (2,880 k-points) on 16 vCPUs (AMD EPYC)."]}}